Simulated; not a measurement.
{"material": "amorphous Si₇₃Al₂₇ oxynitride with 21% N", "nominal_atomic_percent": {"Al": 10.05, "N": 13.19, "O": 49.61, "Si": 27.16}, "how_its_cells_were_made": "The learned potential PET-MAD-S 1.6 cooled 6 melts of about 100 atoms (starting temperature 3700 to 4500 K) at 82 to 98 K/ps, with its pressure corrected to DFT's, to 45% of their starting temperature, and then to 300 K in a few ps. VASP, in r²SCAN+rVV10 without spin, then relaxed each glass's atoms and volume at 0 K. Springs kept the hot anions from pairing. So fast a quench leaves more disorder than a real glass has, and the composition may really crystallise or unmix.", "cell": "Number 6 of 6. One cell's values scatter about the glass's.", "atoms_in_the_cell": {"Al": 11, "N": 13, "O": 51, "Si": 27}, "structure": {"method": "A learned potential's quench, last relaxed in r²SCAN+rVV10 by our DFT code.", "cubic_cell_side_angstrom": 11.064, "positions_angstrom": {"Al": [[3.39, 0.8, 2.48], [7.12, 10.93, 5.33], [4.54, 1.52, 0.12], [9.9, 1.28, 6.57], [2.61, 10.86, 9.59], [2.93, 3.94, 0.73], [4.85, 4.92, 4.63], [6.63, 8.2, 0.74], [0.87, 6.35, 5.4], [0.94, 7.01, 2.75], [1.29, 3.06, 8.81]], "N": [[4.23, 6.8, 4.11], [4.52, 8.34, 6.33], [6.49, 7.12, 8.02], [0.67, 1.18, 6.74], [7.4, 9.3, 6.23], [11.06, 1.63, 0.82], [2.47, 3.45, 7.43], [4.59, 3.34, 11.02], [2.49, 10.08, 7.87], [4.4, 0.2, 9.93], [1.3, 3.25, 4.79], [5.12, 6.01, 10.4], [3.02, 1.11, 6.06]], "O": [[4.21, 5.46, 6.29], [4.24, 1.45, 3.82], [10.97, 9.96, 1.24], [6.96, 11.06, 3.61], [9.36, 11.05, 10.57], [7.57, 6.81, 0.48], [10.77, 3.6, 8.22], [1.82, 3.64, 2.09], [4.75, 3.13, 5.93], [4.97, 7.65, 1.47], [10.82, 5.4, 6.23], [10.23, 9.95, 3.83], [1.46, 9.93, 5.35], [1.79, 8.21, 1.93], [3.27, 5.59, 1.21], [0.27, 7.72, 4.4], [8.8, 0.56, 5.22], [2.86, 1.66, 0.89], [5.77, 0.71, 5.96], [10.25, 9.36, 6.33], [1.66, 3.52, 10.54], [9.05, 0.45, 2.15], [10.85, 6.17, 1.86], [7.06, 11.06, 9.51], [5.34, 9.69, 8.02], [10.66, 1.45, 3.92], [7.08, 4.35, 10.19], [5.9, 5.33, 1.98], [9.83, 3.02, 5.83], [8.45, 4.81, 7.3], [3.84, 7.81, 8.84], [4.94, 9.52, 3.22], [1.65, 1.34, 9.58], [8.76, 6.15, 9.44], [8.88, 9.45, 8.55], [6.54, 5.05, 4.48], [1.54, 5.69, 3.86], [2.19, 10.68, 2.47], [6.86, 9.77, 1.33], [5.05, 4.15, 8.41], [5.88, 8.68, 10.2], [3.7, 4.08, 3.75], [10.19, 3.93, 3.19], [8.96, 7.29, 7.07], [2.11, 9.93, 10.94], [6.66, 7.5, 3.27], [5.04, 0.56, 1.62], [2.2, 7.08, 6.22], [9.01, 0.93, 8.0], [8.51, 5.76, 2.94], [9.12, 4.64, 0.69]], "Si": [[8.13, 5.48, 10.78], [4.52, 1.52, 5.4], [6.12, 8.5, 6.96], [2.13, 4.14, 3.56], [8.1, 6.27, 7.97], [1.51, 9.7, 1.36], [9.98, 4.29, 7.0], [1.88, 11.0, 6.53], [5.67, 10.31, 9.55], [9.53, 0.33, 3.67], [9.72, 5.09, 2.13], [3.73, 8.99, 7.71], [5.46, 4.33, 10.0], [10.74, 2.99, 4.35], [6.01, 10.55, 2.44], [5.32, 7.28, 9.34], [5.06, 7.91, 3.19], [8.65, 10.95, 9.16], [1.85, 2.36, 6.19], [6.95, 5.87, 3.16], [3.7, 7.0, 5.68], [0.05, 9.25, 4.96], [4.05, 3.99, 7.16], [4.77, 6.04, 1.02], [10.16, 0.27, 0.9], [8.88, 8.89, 7.03], [1.37, 1.93, 0.1]]}}, "density": {"method": "The volume that VASP's r²SCAN+rVV10 gave after the learned potential's quench.", "known_error": "It was 4% from the measured density (root mean square) in 45 oxide glasses and dense films.", "g_per_cm3": 2.52}, "thermal_conductivity": {"method": "Calculated by the harmonic theory of Allen and Feldman, in r²SCAN+rVV10 without spin, by our plane-wave PAW DFT code. That relaxed the cell's atoms again at its volume, to 0.003 eV/Å, and found its force constants by perturbation theory, at 500 eV and Γ. They were interpolated to 4×4×4 wavevectors, with the long-ranged forces of the Born charges. A mode's diffusivity sums its couplings to the others by the heat flux, and we gave that sum's delta function a Gaussian's standard deviation of 1.5 meV, which is four spacings of the lower half of the modes. The modes have Bose–Einstein statistics, and the structure is frozen at every temperature. Anharmonicity, the long free paths of sound waves, any electrons' heat and a film's interfaces are left out.", "known_error": "It usually reads low, and it failed its check on films. For about 55 bulk oxide glasses at room temperature, it gave a median 0.8 of the measured value, and 0.65 to 1.1 for eight in ten. About a quarter of those were measured as diffusivities, which we multiplied by our own heat capacities. For 19 oxide and nitride films the median was 0.8 too, but that range was 0.5 to 1.6, and it predicted the changes between one laboratory's films no better than assuming none. In–Zn and In–Ga–Zn oxides read 0.45 to 0.75, and no oxide of Hf or Zr could be checked. Other temperatures are nearly unchecked, and the cold values can be much lower still, as Si₃N₄'s was at 100 K.", "at_300_k_w_per_m_k": 0.951, "along_x_y_and_z_at_300_k_w_per_m_k": [0.879, 0.951, 1.02], "by_temperature_w_per_m_k": {"100 K": 0.408, "150 K": 0.608, "200 K": 0.756, "250 K": 0.867, "300 K": 0.951, "400 K": 1.07, "500 K": 1.14, "600 K": 1.18}}, "dielectric_response": {"method": "Perturbation theory in r²SCAN+rVV10 by our DFT code, on a shifted 2×2×2 mesh, with the ions' part from the harmonic modes at Γ. One soft mode can dominate that part in a cell.", "known_error": "These weren't themselves checked against measurements. In 356 oxide cells both constants were a median 2% above those of a method in VASP, whose static constant erred by about 25% against measured oxides. That one was 1.6 to 1.8 times too high for five of nine films with much La or Zr, and only 0.4 to 0.6 of the four highest measured constants, those of Nb₂O₅, SrTa₂O₆, LaLuO₃ and a bismuth borate.", "electronic_dielectric_constant": 2.57, "static_dielectric_constant": 5.91, "mean_born_charges_e": {"Al": 2.69, "N": -2.02, "O": -1.73, "Si": 3.14}}, "run_times": ["r²SCAN+rVV10 relaxation, perturbation theory with a field and Allen–Feldman sums in our DFT code (102 atoms): 445 s on 16 vCPUs (AMD EPYC)."]}